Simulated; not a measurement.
{"formula": "CsZnPuSe3", "space_group": "Cmcm", "property": "electric field gradients and quadrupole couplings", "method": {"name": "r²SCAN+rVV10", "program": "dft", "known_error": "In our tests on 74 crystals, none a known magnet or with a U, 83 quadrupole couplings lay typically 10% from the measured ones, but small ones can be far off, and in four salts with nearly degenerate d orbitals Fe's Mössbauer splittings were mostly 1.6 to 3 times too large."}, "notes": ["The gradients are for atoms at rest. Vzz is the tensor's principal value of largest size. A coupling is the size of eQVzz/h, for the isotope's tabulated quadrupole moment Q (Stone, IAEA, INDC(NDS)-0833, 2021). A site's number counts its element's sites in the structure's order.", "Spin–orbit coupling is left out, which can move the gradients at and beside Pu. In our tests it moved some heavy elements' by next to nothing, and Bi's in Bi₂Se₃ by over half.", "The gradients are those of the magnetic state, whose order, uneven filling of the orbitals or slight distortion can give a site a gradient or an asymmetry that the structure's symmetry forbids. Where it makes a site's atoms differ, the largest is given. An NQR line leaves out the hyperfine field of that order, which would split it.", "The remaining notes are on the crystal's structure and ground state.", "A partly filled 5f shell has several states in r²SCAN, and a calculation can end in one that is up to 0.1 eV per atom above the lowest, with another gap and another ranking of the magnetic orders.", "r²SCAN puts the filled 5f levels of plutonium too high and the empty ones too low, so the real gap may be much wider than r²SCAN's.", "r²SCAN+rVV10 can choose the wrong magnetic order, or give one to a crystal that really has none."], "caution": "Some of these results are doubtful; see the notes after them.", "structure": {"cell": {"a": 4.203, "b": 15.701, "c": 11.191}, "sites": [["Cs", "4c", 0, 0.2595, 0.25], ["Zn", "4c", 0, 0.541, 0.25], ["Pu", "4a", 0, 0, 0], ["Se", "4c", 0, 0.9461, 0.25], ["Se", "8f", 0, 0.3793, 0.5642]], "relaxed_in": "r²SCAN+rVV10", "starting_structure": "a calculated one from the Alexandria database"}, "values": {"sites": {"Cs": {"Vzz_1e21_V_per_m2": 4.44, "asymmetry": 0.65, "isotope": "133Cs", "quadrupole_coupling_size_MHz": 0.369, "highest_NQR_line_MHz": 0.075}, "Zn": {"Vzz_1e21_V_per_m2": -4.08, "asymmetry": 0.16, "Vzz_axis": "along c", "isotope": "67Zn", "quadrupole_coupling_size_MHz": 12.0, "highest_NQR_line_MHz": 3.59}, "Pu": {"Vzz_1e21_V_per_m2": null}, "Se1": {"Vzz_1e21_V_per_m2": 14.4, "asymmetry": 0.91}, "Se2": {"Vzz_1e21_V_per_m2": 15.6, "asymmetry": 0.06}}}, "ground_state": {"method": "r²SCAN+rVV10", "program": "dft", "energy_above_hull_meV_per_atom": 0, "magnetic_order": "ferromagnetic", "kind_of_order_is_decided_in_this_method": false}, "notes_on_the_results": {"notes": ["In 10²¹ V/m², Vzz comes out as +12.2 (asymmetry 0.31) at Pu. That isn't given as a value, since the f shell may be partly filled, and this calculation can't be relied on for which of its orbitals are filled.", "Where the asymmetry is near 1, Vzz's sign and axis say little.", "The remaining notes are on the crystal's structure and ground state.", "The ground state's moments on plutonium are the spins alone, without the orbital moments that spin–orbit coupling brings. The real moments on plutonium, and their order, may be quite different, or they may vanish.", "The magnetic order is undecided, since the lowest states are too close to rank with confidence."]}, "run_times": {"this_property": ["r²SCAN+rVV10 single point with electric field gradients (12 atoms, 160 k-points, spin-polarised): 33 s on 16 vCPUs (AMD EPYC)."]}}